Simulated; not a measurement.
{"material": "amorphous Ga₀.₉Mg₀.₁O₁.₄₅ on 4H-SiC", "family": "amorphous insulators on GaN and silicon carbide", "design": {"channel": "4H-SiC", "host": "Ga", "guest": "Mg", "share": 0.1, "nitrogen": 0}, "what": "one periodic stack of amorphous Ga₀.₉Mg₀.₁O₁.₄₅ and 4H-SiC(0001), with two interfaces", "formula": "Ga42Mg5C120H24O80Si120", "method": "Quenched from the melt with the learned potential PET-MAD, and partly relaxed in r²SCAN with the channel's inner planes held. The barriers use this stack's line-up, HSE06 edges for the channel, and dielectric-dependent PBE0 edges for the vibrating glass. The channel is two mirrored halves, whose backs are capped with hydrogen and face each other across a gap.", "check_against_measurements": {"summary": "Barriers for holes were compared with 18 photoemission values from three groups, mostly of simple oxides on GaN. A change of insulator within one group's values was 0.63 eV off, against 1.03 eV for predicting no change, but among the metal oxides alone it was hardly better than predicting no change. Barriers for electrons failed the same check (1.6 eV off, no better than no change), and oxynitrides, the interface's own dipole and the other properties are unchecked.", "properties": {"barrier for holes": {"bar": "missed, with an error in a change of 0.63 eV, where 0.5 was allowed and predicting no change gives 1.03", "least_change_taken_as_resolved": "0.65 eV"}}, "failed": {"barrier for electrons": "an error in a change of 1.63 eV, against a bar of 0.50 and 1.60 for predicting no change"}}, "known_limit": "Against 12 measured cases on GaN and SiC, ten of this method's conduction edges were within about 0.8 eV, as often high as low. MgO's was about 3 eV too low, and that of an oxide of Al and Ti 1.5 eV too high. So a change in the barrier for electrons between insulators was no better than predicting none.", "caveats": ["By our own rule, a cell is partly crystallised if its cations' strongest Bragg peak is over half a perfect crystal's. Glassy ones have 0.15 to 0.4 of it, and some lie between.", "The hybrid's gaps of these glasses can miss those of real films by about 2 eV either way. Silica's is 9.9 eV against a measured 8.9 (Afanas'ev and Stesmans, 2000), and MgO's barriers on GaN are 2.3 eV for holes and 0.1 for electrons, against a measured 1.2 and 2.8 (Supardan and colleagues, 2019)."], "quench_ps": 13.8, "partly_crystallised": false, "strongest_bragg_peak_of_the_cations": 0.305, "barriers_ev": {"electrons": -0.679, "holes": 2.368}, "r2scan_gap_at_one_k_point_ev": 2.186, "largest_force_left_ev_angstrom": 0.042, "structure_from_learned_potential": {"lattice_angstrom": [[9.228, 5.328, 0.0], [-9.228, 5.328, 0.0], [0.0, 0.0, 45.056]], "sites_fractional": [["Si", 0.9988, 0.5045, 0.6091], ["Si", 0.169, 0.8366, 0.6087], ["Si", 0.0007, 0.0056, 0.6081], ["Si", 0.1674, 0.3357, 0.6085], ["Si", 0.3359, 0.6737, 0.6092], ["Si", 0.3368, 0.1728, 0.6084], ["Si", 0.4994, 0.5038, 0.6092], ["Si", 0.6673, 0.8385, 0.6077], ["Si", 0.5014, 0.0045, 0.6069], ["Si", 0.6682, 0.3371, 0.6082], ["Si", 0.8365, 0.6729, 0.6084], ["Si", 0.833, 0.1696, 0.6077], ["C", 0.167, 0.6689, 0.5948], ["C", 0.3342, 0.0041, 0.5946], ["C", 0.1686, 0.1699, 0.5944], ["C", 0.3331, 0.5042, 0.595], ["C", 0.5013, 0.8376, 0.5937], ["C", 0.5023, 0.3385, 0.5944], ["C", 0.6675, 0.6704, 0.5952], ["C", 0.8339, 0.0039, 0.5938], ["C", 0.668, 0.1707, 0.5937], ["C", 0.8334, 0.5043, 0.5945], ["C", 0.0029, 0.8388, 0.5946], ["C", 0.0004, 0.337, 0.5952], ["Si", 0.1666, 0.6667, 0.5528], ["Si", 0.3331, 0.0006, 0.5525], ["Si", 0.1671, 0.167, 0.5525], ["Si", 0.3331, 0.5008, 0.5528], ["Si", 0.5001, 0.8338, 0.5522], ["Si", 0.5005, 0.3344, 0.5526], ["Si", 0.6666, 0.667, 0.5528], ["Si", 0.8332, 0.0006, 0.5522], ["Si", 0.6669, 0.1672, 0.5521], ["Si", 0.8332, 0.5008, 0.5525], ["Si", 0.0007, 0.8343, 0.5526], ["Si", 0.0002, 0.3342, 0.5527], ["C", 0.1667, 0.5, 0.5385], ["C", 0.3333, 0.8333, 0.5385], ["C", 0.1667, 1.0, 0.5385], ["C", 0.3333, 0.3333, 0.5385], ["C", 0.5, 0.6667, 0.5385], ["C", 0.5, 0.1667, 0.5385], ["C", 0.6667, 0.5, 0.5385], ["C", 0.8333, 0.8333, 0.5385], ["C", 0.6667, 1.0, 0.5385], ["C", 0.8333, 0.3333, 0.5385], ["C", 0.0, 0.6667, 0.5385], ["C", 0.0, 0.1667, 0.5385], ["Si", 0.1667, 0.5, 0.4965], ["Si", 0.3333, 0.8333, 0.4965], ["Si", 0.1667, 1.0, 0.4965], ["Si", 0.3333, 0.3333, 0.4965], ["Si", 0.5, 0.6667, 0.4965], ["Si", 0.5, 0.1667, 0.4965], ["Si", 0.6667, 0.5, 0.4965], ["Si", 0.8333, 0.8333, 0.4965], ["Si", 0.6667, 1.0, 0.4965], ["Si", 0.8333, 0.3333, 0.4965], ["Si", 0.0, 0.6667, 0.4965], ["Si", 0.0, 0.1667, 0.4965], ["C", 0.1667, 0.6667, 0.4825], ["C", 0.3333, 0.0, 0.4825], ["C", 0.1667, 0.1667, 0.4825], ["C", 0.3333, 0.5, 0.4825], ["C", 0.5, 0.8333, 0.4825], ["C", 0.5, 0.3333, 0.4825], ["C", 0.6667, 0.6667, 0.4825], ["C", 0.8333, 0.0, 0.4825], ["C", 0.6667, 0.1667, 0.4825], ["C", 0.8333, 0.5, 0.4825], ["C", 0.0, 0.8333, 0.4825], ["C", 0.0, 0.3333, 0.4825], ["Si", 0.1667, 0.6667, 0.4406], ["Si", 0.3333, 0.0, 0.4406], ["Si", 0.1667, 0.1667, 0.4406], ["Si", 0.3333, 0.5, 0.4406], ["Si", 0.5, 0.8333, 0.4406], ["Si", 0.5, 0.3333, 0.4406], ["Si", 0.6667, 0.6667, 0.4406], ["Si", 0.8333, 0.0, 0.4406], ["Si", 0.6667, 0.1667, 0.4406], ["Si", 0.8333, 0.5, 0.4406], ["Si", 0.0, 0.8333, 0.4406], ["Si", 0.0, 0.3333, 0.4406], ["C", 1.0, 0.5, 0.4267], ["C", 0.1667, 0.8333, 0.4267], ["C", 0.0, 0.0, 0.4267], ["C", 0.1667, 0.3333, 0.4267], ["C", 0.3333, 0.6667, 0.4267], ["C", 0.3333, 0.1667, 0.4267], ["C", 0.5, 0.5, 0.4267], ["C", 0.6667, 0.8333, 0.4267], ["C", 0.5, 1.0, 0.4267], ["C", 0.6667, 0.3333, 0.4267], ["C", 0.8333, 0.6667, 0.4267], ["C", 0.8333, 0.1667, 0.4267], ["Si", 1.0, 0.5, 0.3847], ["Si", 0.1667, 0.8333, 0.3847], ["Si", 0.0, 0.0, 0.3847], ["Si", 0.1667, 0.3333, 0.3847], ["Si", 0.3333, 0.6667, 0.3847], ["Si", 0.3333, 0.1667, 0.3847], ["Si", 0.5, 0.5, 0.3847], ["Si", 0.6667, 0.8333, 0.3847], ["Si", 0.5, 1.0, 0.3847], ["Si", 0.6667, 0.3333, 0.3847], ["Si", 0.8333, 0.6667, 0.3847], ["Si", 0.8333, 0.1667, 0.3847], ["C", 0.1667, 0.6667, 0.3707], ["C", 0.3333, 0.0, 0.3707], ["C", 0.1667, 0.1667, 0.3707], ["C", 0.3333, 0.5, 0.3707], ["C", 0.5, 0.8333, 0.3707], ["C", 0.5, 0.3333, 0.3707], ["C", 0.6667, 0.6667, 0.3707], ["C", 0.8333, 0.0, 0.3707], ["C", 0.6667, 0.1667, 0.3707], ["C", 0.8333, 0.5, 0.3707], ["C", 0.0, 0.8333, 0.3707], ["C", 0.0, 0.3333, 0.3707], ["H", 0.1667, 0.6667, 0.3469], ["H", 0.3333, 0.0, 0.3469], ["H", 0.1667, 0.1667, 0.3469], ["H", 0.3333, 0.5, 0.3469], ["H", 0.5, 0.8333, 0.3469], ["H", 0.5, 0.3333, 0.3469], ["H", 0.6667, 0.6667, 0.3469], ["H", 0.8333, 0.0, 0.3469], ["H", 0.6667, 0.1667, 0.3469], ["H", 0.8333, 0.5, 0.3469], ["H", 0.0, 0.8333, 0.3469], ["H", 0.0, 0.3333, 0.3469], ["Si", 0.001, 0.4989, 0.9998], ["Si", 0.1668, 0.8328, 0.9991], ["Si", 0.9965, 0.9929, 0.9997], ["Si", 0.1656, 0.3317, 0.0003], ["Si", 0.3364, 0.6662, 0.0011], ["Si", 0.3328, 0.1683, 0.9985], ["Si", 0.5018, 0.4984, 0.0002], ["Si", 0.6676, 0.8344, 0.0005], ["Si", 0.4982, 0.9979, 1.0], ["Si", 0.6684, 0.3346, 0.0002], ["Si", 0.8359, 0.6656, 0.9995], ["Si", 0.8286, 0.1658, 0.9982], ["C", 0.1682, 0.6654, 0.0133], ["C", 0.3322, 0.001, 0.0131], ["C", 0.1649, 0.1644, 0.0131], ["C", 0.3344, 0.4981, 0.0142], ["C", 0.4997, 0.8323, 0.0146], ["C", 0.5002, 0.3323, 0.0135], ["C", 0.6683, 0.6657, 0.0136], ["C", 0.8334, 0.0013, 0.0133], ["C", 0.6649, 0.1666, 0.0139], ["C", 0.8354, 0.4995, 0.0137], ["C", 0.9995, 0.83, 0.0144], ["C", 0.9984, 0.3317, 0.0133], ["Si", 0.1669, 0.6665, 0.0557], ["Si", 0.3329, 0.0005, 0.0553], ["Si", 0.1663, 0.166, 0.0554], ["Si", 0.3336, 0.4997, 0.056], ["Si", 0.4998, 0.8332, 0.0561], ["Si", 0.4998, 0.3328, 0.0557], ["Si", 0.6672, 0.6666, 0.0557], ["Si", 0.8334, 0.0006, 0.0554], ["Si", 0.6665, 0.1667, 0.0556], ["Si", 0.8339, 0.5, 0.0558], ["Si", 0.9998, 0.8327, 0.0558], ["Si", 0.9993, 0.3327, 0.0555], ["C", 0.1667, 0.5, 0.0697], ["C", 0.3333, 0.8333, 0.0697], ["C", 0.1667, 1.0, 0.0697], ["C", 0.3333, 0.3333, 0.0697], ["C", 0.5, 0.6667, 0.0697], ["C", 0.5, 0.1667, 0.0697], ["C", 0.6667, 0.5, 0.0697], ["C", 0.8333, 0.8333, 0.0697], ["C", 0.6667, 1.0, 0.0697], ["C", 0.8333, 0.3333, 0.0697], ["C", 0.0, 0.6667, 0.0697], ["C", 0.0, 0.1667, 0.0697], ["Si", 0.1667, 0.5, 0.1118], ["Si", 0.3333, 0.8333, 0.1118], ["Si", 0.1667, 1.0, 0.1118], ["Si", 0.3333, 0.3333, 0.1118], ["Si", 0.5, 0.6667, 0.1118], ["Si", 0.5, 0.1667, 0.1118], ["Si", 0.6667, 0.5, 0.1118], ["Si", 0.8333, 0.8333, 0.1118], ["Si", 0.6667, 1.0, 0.1118], ["Si", 0.8333, 0.3333, 0.1118], ["Si", 0.0, 0.6667, 0.1118], ["Si", 0.0, 0.1667, 0.1118], ["C", 0.1667, 0.6667, 0.1258], ["C", 0.3333, 0.0, 0.1258], ["C", 0.1667, 0.1667, 0.1258], ["C", 0.3333, 0.5, 0.1258], ["C", 0.5, 0.8333, 0.1258], ["C", 0.5, 0.3333, 0.1258], ["C", 0.6667, 0.6667, 0.1258], ["C", 0.8333, 0.0, 0.1258], ["C", 0.6667, 0.1667, 0.1258], ["C", 0.8333, 0.5, 0.1258], ["C", 0.0, 0.8333, 0.1258], ["C", 0.0, 0.3333, 0.1258], ["Si", 0.1667, 0.6667, 0.1677], ["Si", 0.3333, 0.0, 0.1677], ["Si", 0.1667, 0.1667, 0.1677], ["Si", 0.3333, 0.5, 0.1677], ["Si", 0.5, 0.8333, 0.1677], ["Si", 0.5, 0.3333, 0.1677], ["Si", 0.6667, 0.6667, 0.1677], ["Si", 0.8333, 0.0, 0.1677], ["Si", 0.6667, 0.1667, 0.1677], ["Si", 0.8333, 0.5, 0.1677], ["Si", 0.0, 0.8333, 0.1677], ["Si", 0.0, 0.3333, 0.1677], ["C", 1.0, 0.5, 0.1815], ["C", 0.1667, 0.8333, 0.1815], ["C", 0.0, 0.0, 0.1815], ["C", 0.1667, 0.3333, 0.1815], ["C", 0.3333, 0.6667, 0.1815], ["C", 0.3333, 0.1667, 0.1815], ["C", 0.5, 0.5, 0.1815], ["C", 0.6667, 0.8333, 0.1815], ["C", 0.5, 1.0, 0.1815], ["C", 0.6667, 0.3333, 0.1815], ["C", 0.8333, 0.6667, 0.1815], ["C", 0.8333, 0.1667, 0.1815], ["Si", 1.0, 0.5, 0.2235], ["Si", 0.1667, 0.8333, 0.2235], ["Si", 0.0, 0.0, 0.2235], ["Si", 0.1667, 0.3333, 0.2235], ["Si", 0.3333, 0.6667, 0.2235], ["Si", 0.3333, 0.1667, 0.2235], ["Si", 0.5, 0.5, 0.2235], ["Si", 0.6667, 0.8333, 0.2235], ["Si", 0.5, 1.0, 0.2235], ["Si", 0.6667, 0.3333, 0.2235], ["Si", 0.8333, 0.6667, 0.2235], ["Si", 0.8333, 0.1667, 0.2235], ["C", 0.1667, 0.6667, 0.2375], ["C", 0.3333, 0.0, 0.2375], ["C", 0.1667, 0.1667, 0.2375], ["C", 0.3333, 0.5, 0.2375], ["C", 0.5, 0.8333, 0.2375], ["C", 0.5, 0.3333, 0.2375], ["C", 0.6667, 0.6667, 0.2375], ["C", 0.8333, 0.0, 0.2375], ["C", 0.6667, 0.1667, 0.2375], ["C", 0.8333, 0.5, 0.2375], ["C", 0.0, 0.8333, 0.2375], ["C", 0.0, 0.3333, 0.2375], ["H", 0.1667, 0.6667, 0.2613], ["H", 0.3333, 0.0, 0.2613], ["H", 0.1667, 0.1667, 0.2613], ["H", 0.3333, 0.5, 0.2613], ["H", 0.5, 0.8333, 0.2613], ["H", 0.5, 0.3333, 0.2613], ["H", 0.6667, 0.6667, 0.2613], ["H", 0.8333, 0.0, 0.2613], ["H", 0.6667, 0.1667, 0.2613], ["H", 0.8333, 0.5, 0.2613], ["H", 0.0, 0.8333, 0.2613], ["H", 0.0, 0.3333, 0.2613], ["O", 0.5024, 0.0845, 0.8063], ["O", 0.3658, 0.4186, 0.7602], ["O", 0.8314, 0.0026, 0.689], ["O", 0.3541, 0.6972, 0.6451], ["Ga", 0.0131, 0.1793, 0.6725], ["O", 0.673, 0.3503, 0.9633], ["O", 0.2662, 0.1598, 0.7926], ["O", 0.5906, 0.7567, 0.7464], ["Ga", 0.0237, 0.5212, 0.7684], ["O", 0.6692, 0.327, 0.6448], ["O", 0.7062, 0.0336, 0.9085], ["O", 0.0331, 0.2047, 0.7592], ["O", 0.6595, 0.8285, 0.9646], ["Mg", 0.1326, 0.1459, 0.9411], ["Ga", 0.8869, 0.2039, 0.8992], ["Ga", 0.3582, 0.0384, 0.7775], ["Ga", 0.0586, 0.3606, 0.8356], ["Ga", 0.5351, 0.0437, 0.7237], ["Ga", 0.8186, 0.8366, 0.7832], ["Ga", 0.6842, 0.3703, 0.7614], ["Ga", 0.6749, 0.5275, 0.702], ["O", 0.2773, 0.0982, 0.8549], ["Ga", 0.5022, 0.1907, 0.6693], ["O", 0.9881, 0.0112, 0.6445], ["Ga", 0.3341, 0.3517, 0.6702], ["O", 0.838, 0.5143, 0.6923], ["O", 0.9819, 0.5063, 0.6453], ["O", 0.8869, 0.2158, 0.8589], ["Mg", 0.4991, 0.6745, 0.6724], ["O", 0.4201, 0.9177, 0.7553], ["Ga", 0.6681, 0.012, 0.6677], ["O", 0.0007, 0.9189, 0.7989], ["O", 0.9233, 0.6812, 0.839], ["Ga", 0.5414, 0.8627, 0.7739], ["O", 0.1647, 0.3371, 0.9636], ["Ga", 0.333, 0.8368, 0.6709], ["O", 0.1623, 0.8265, 0.9635], ["O", 0.1039, 0.4463, 0.7969], ["O", 0.4966, 0.99, 0.9644], ["Ga", 0.1643, 0.5074, 0.7006], ["O", 0.2483, 0.8867, 0.8083], ["O", 0.6921, 0.7081, 0.6933], ["Ga", 0.835, 0.3518, 0.6729], ["O", 0.1557, 0.5159, 0.7419], ["O", 0.3331, 0.1923, 0.9619], ["Ga", 0.6238, 0.8698, 0.8854], ["O", 0.0294, 0.1661, 0.8201], ["O", 0.1656, 0.3213, 0.6448], ["O", 0.8079, 0.2098, 0.8063], ["O", 0.5221, 0.1966, 0.7477], ["O", 0.736, 0.8921, 0.8513], ["O", 0.6894, 0.656, 0.7974], ["Ga", 0.0511, 0.7768, 0.8084], ["Ga", 0.1766, 0.0077, 0.7017], ["O", 0.5046, 0.4997, 0.9629], ["Ga", 0.2292, 0.3689, 0.891], ["O", 0.8284, 0.1684, 0.6448], ["O", 0.7395, 0.407, 0.8554], ["O", 0.2252, 0.0578, 0.742], ["Ga", 0.1874, 0.3941, 0.7667], ["Ga", 0.1671, 0.4978, 0.9455], ["O", 0.1029, 0.9739, 0.9146], ["O", 0.8126, 0.1699, 0.9623], ["O", 0.3585, 0.0173, 0.6923], ["O", 0.0051, 0.4982, 0.9622], ["Ga", 0.2069, 0.1862, 0.8298], ["Ga", 0.6416, 0.1113, 0.9403], ["O", 0.0847, 0.5203, 0.8567], ["O", 0.6607, 0.4568, 0.9119], ["Ga", 0.0872, 0.0618, 0.7682], ["O", 0.8526, 0.6905, 0.6448], ["Ga", 0.6676, 0.2413, 0.8246], ["O", 0.5831, 0.7, 0.9085], ["Ga", 0.8453, 0.1841, 0.7665], ["Ga", 0.2091, 0.9708, 0.886], ["O", 0.7051, 0.044, 0.7412], ["Ga", 0.8376, 0.4968, 0.9366], ["Ga", 0.007, 0.6771, 0.6716], ["O", 0.3405, 0.6516, 0.9636], ["O", 0.4631, 0.7611, 0.8613], ["Ga", 0.7474, 0.8971, 0.7243], ["O", 0.6353, 0.4983, 0.7432], ["O", 0.3931, 0.3709, 0.9059], ["O", 0.3306, 0.5012, 0.6926], ["O", 0.8993, 0.9122, 0.7466], ["O", 0.4932, 0.3445, 0.6933], ["O", 0.8267, 0.3365, 0.9102], ["O", 0.504, 0.01, 0.6437], ["Ga", 0.0139, 0.8113, 0.9404], ["O", 0.9972, 0.9763, 0.964], ["O", 0.1695, 0.6811, 0.691], ["Ga", 0.65, 0.2788, 0.8874], ["O", 0.6669, 0.3901, 0.8014], ["O", 0.8477, 0.66, 0.9627], ["O", 0.2412, 0.5355, 0.9083], ["O", 0.8494, 0.3584, 0.7543], ["O", 0.2366, 0.3599, 0.8503], ["O", 0.525, 0.1729, 0.9185], ["Ga", 0.5636, 0.532, 0.8907], ["Ga", 0.7333, 0.5493, 0.8276], ["O", 0.4642, 0.6912, 0.7976], ["O", 0.5722, 0.1276, 0.859], ["Mg", 0.2623, 0.6692, 0.8738], ["O", 0.5134, 0.878, 0.6926], ["O", 0.6699, 0.8461, 0.6445], ["O", 0.3524, 0.19, 0.6449], ["O", 0.4881, 0.5055, 0.6453], ["O", 0.0632, 0.2261, 0.909], ["O", 0.5944, 0.5739, 0.851], ["Mg", 0.9384, 0.5605, 0.8716], ["Ga", 0.5676, 0.7221, 0.8326], ["O", 0.9788, 0.6545, 0.7768], ["Ga", 0.3839, 0.9978, 0.84], ["Ga", 0.518, 0.67, 0.9469], ["Ga", 0.8521, 0.8438, 0.6685], ["O", 0.7321, 0.9468, 0.794], ["O", 0.9911, 0.3329, 0.6899], ["Mg", 0.3973, 0.281, 0.7353], ["Ga", 0.8315, 0.0669, 0.8295], ["Ga", 0.5368, 0.587, 0.768], ["O", 0.176, 0.1814, 0.6921], ["Ga", 0.4973, 0.3194, 0.9383], ["O", 0.175, 0.8299, 0.6449], ["O", 0.6569, 0.174, 0.69], ["O", 0.0098, 0.8433, 0.6903], ["O", 0.966, 0.6544, 0.9125], ["O", 0.2797, 0.8632, 0.8719]]}, "structure_after_r2scan": {"lattice_angstrom": [[9.228, 5.328, 0.0], [-9.228, 5.328, 0.0], [0.0, 0.0, 45.056]], "sites_fractional": [["Si", 0.9978, 0.5018, 0.609], ["Si", 0.1679, 0.8339, 0.6087], ["Si", 0.9997, 0.0029, 0.6081], ["Si", 0.1664, 0.333, 0.6085], ["Si", 0.3349, 0.671, 0.6091], ["Si", 0.3359, 0.1701, 0.6084], ["Si", 0.4985, 0.501, 0.6092], ["Si", 0.6663, 0.8356, 0.6077], ["Si", 0.5004, 0.0018, 0.6069], ["Si", 0.6673, 0.3344, 0.6082], ["Si", 0.8355, 0.6702, 0.6084], ["Si", 0.8321, 0.1671, 0.6076], ["C", 0.1661, 0.6666, 0.5949], ["C", 0.3333, 0.0017, 0.5947], ["C", 0.1678, 0.1676, 0.5945], ["C", 0.3323, 0.5017, 0.5951], ["C", 0.5005, 0.8354, 0.5938], ["C", 0.5016, 0.3361, 0.5945], ["C", 0.6667, 0.668, 0.5952], ["C", 0.8331, 0.0016, 0.5939], ["C", 0.6672, 0.1683, 0.5938], ["C", 0.8326, 0.5019, 0.5946], ["C", 0.0021, 0.8365, 0.5947], ["C", 0.9996, 0.3347, 0.5954], ["Si", 0.1664, 0.6662, 0.5528], ["Si", 0.3329, 0.0002, 0.5525], ["Si", 0.167, 0.1665, 0.5525], ["Si", 0.3329, 0.5003, 0.5528], ["Si", 0.5001, 0.8335, 0.5522], ["Si", 0.5005, 0.3341, 0.5526], ["Si", 0.6665, 0.6665, 0.5527], ["Si", 0.8331, 0.0002, 0.5522], ["Si", 0.6668, 0.1668, 0.5521], ["Si", 0.8329, 0.5004, 0.5526], ["Si", 0.0006, 0.834, 0.5526], ["Si", 0.0001, 0.3338, 0.5527], ["C", 0.1667, 0.5, 0.5385], ["C", 0.3333, 0.8333, 0.5385], ["C", 0.1667, 1.0, 0.5385], ["C", 0.3333, 0.3333, 0.5385], ["C", 0.5, 0.6667, 0.5385], ["C", 0.5, 0.1667, 0.5385], ["C", 0.6667, 0.5, 0.5385], ["C", 0.8333, 0.8333, 0.5385], ["C", 0.6667, 1.0, 0.5385], ["C", 0.8333, 0.3333, 0.5385], ["C", 0.0, 0.6667, 0.5385], ["C", 0.0, 0.1667, 0.5385], ["Si", 0.1667, 0.5, 0.4965], ["Si", 0.3333, 0.8333, 0.4965], ["Si", 0.1667, 1.0, 0.4965], ["Si", 0.3333, 0.3333, 0.4965], ["Si", 0.5, 0.6667, 0.4965], ["Si", 0.5, 0.1667, 0.4965], ["Si", 0.6667, 0.5, 0.4965], ["Si", 0.8333, 0.8333, 0.4965], ["Si", 0.6667, 1.0, 0.4965], ["Si", 0.8333, 0.3333, 0.4965], ["Si", 0.0, 0.6667, 0.4965], ["Si", 0.0, 0.1667, 0.4965], ["C", 0.1667, 0.6667, 0.4825], ["C", 0.3333, 0.0, 0.4825], ["C", 0.1667, 0.1667, 0.4825], ["C", 0.3333, 0.5, 0.4825], ["C", 0.5, 0.8333, 0.4825], ["C", 0.5, 0.3333, 0.4825], ["C", 0.6667, 0.6667, 0.4825], ["C", 0.8333, 0.0, 0.4825], ["C", 0.6667, 0.1667, 0.4825], ["C", 0.8333, 0.5, 0.4825], ["C", 0.0, 0.8333, 0.4825], ["C", 0.0, 0.3333, 0.4825], ["Si", 0.1667, 0.6667, 0.4406], ["Si", 0.3333, 0.0, 0.4406], ["Si", 0.1667, 0.1667, 0.4406], ["Si", 0.3333, 0.5, 0.4406], ["Si", 0.5, 0.8333, 0.4406], ["Si", 0.5, 0.3333, 0.4406], ["Si", 0.6667, 0.6667, 0.4406], ["Si", 0.8333, 0.0, 0.4406], ["Si", 0.6667, 0.1667, 0.4406], ["Si", 0.8333, 0.5, 0.4406], ["Si", 0.0, 0.8333, 0.4406], ["Si", 0.0, 0.3333, 0.4406], ["C", 1.0, 0.5, 0.4267], ["C", 0.1667, 0.8333, 0.4267], ["C", 0.0, 0.0, 0.4267], ["C", 0.1667, 0.3333, 0.4267], ["C", 0.3333, 0.6667, 0.4267], ["C", 0.3333, 0.1667, 0.4267], ["C", 0.5, 0.5, 0.4267], ["C", 0.6667, 0.8333, 0.4267], ["C", 0.5, 1.0, 0.4267], ["C", 0.6667, 0.3333, 0.4267], ["C", 0.8333, 0.6667, 0.4267], ["C", 0.8333, 0.1667, 0.4267], ["Si", 1.0, 0.5, 0.3847], ["Si", 0.1667, 0.8333, 0.3847], ["Si", 0.0, 0.0, 0.3847], ["Si", 0.1667, 0.3333, 0.3847], ["Si", 0.3333, 0.6667, 0.3847], ["Si", 0.3333, 0.1667, 0.3847], ["Si", 0.5, 0.5, 0.3847], ["Si", 0.6667, 0.8333, 0.3847], ["Si", 0.5, 1.0, 0.3847], ["Si", 0.6667, 0.3333, 0.3847], ["Si", 0.8333, 0.6667, 0.3847], ["Si", 0.8333, 0.1667, 0.3847], ["C", 0.1667, 0.6667, 0.3707], ["C", 0.3333, 0.0, 0.3707], ["C", 0.1667, 0.1667, 0.3707], ["C", 0.3333, 0.5, 0.3707], ["C", 0.5, 0.8333, 0.3707], ["C", 0.5, 0.3333, 0.3707], ["C", 0.6667, 0.6667, 0.3707], ["C", 0.8333, 0.0, 0.3707], ["C", 0.6667, 0.1667, 0.3707], ["C", 0.8333, 0.5, 0.3707], ["C", 0.0, 0.8333, 0.3707], ["C", 0.0, 0.3333, 0.3707], ["H", 0.1667, 0.6667, 0.3469], ["H", 0.3333, 0.0, 0.3469], ["H", 0.1667, 0.1667, 0.3469], ["H", 0.3333, 0.5, 0.3469], ["H", 0.5, 0.8333, 0.3469], ["H", 0.5, 0.3333, 0.3469], ["H", 0.6667, 0.6667, 0.3469], ["H", 0.8333, 0.0, 0.3469], ["H", 0.6667, 0.1667, 0.3469], ["H", 0.8333, 0.5, 0.3469], ["H", 0.0, 0.8333, 0.3469], ["H", 0.0, 0.3333, 0.3469], ["Si", 0.0003, 0.4977, 0.9999], ["Si", 0.1662, 0.8315, 0.9991], ["Si", 0.996, 0.9916, 0.9998], ["Si", 0.1647, 0.3303, 0.0004], ["Si", 0.3356, 0.6649, 0.0011], ["Si", 0.3325, 0.1668, 0.9987], ["Si", 0.5008, 0.4969, 0.0004], ["Si", 0.6667, 0.8329, 0.0004], ["Si", 0.4972, 0.9961, 0.0001], ["Si", 0.6678, 0.3333, 0.0004], ["Si", 0.835, 0.6644, 0.9997], ["Si", 0.828, 0.1643, 0.9983], ["C", 0.1677, 0.6644, 0.0133], ["C", 0.3317, 0.9996, 0.0131], ["C", 0.1644, 0.1632, 0.0131], ["C", 0.3335, 0.4969, 0.0141], ["C", 0.4992, 0.8311, 0.0145], ["C", 0.4999, 0.3312, 0.0136], ["C", 0.6676, 0.6646, 0.0136], ["C", 0.8329, 1.0, 0.0132], ["C", 0.6643, 0.1653, 0.0138], ["C", 0.8348, 0.4983, 0.0137], ["C", 0.9991, 0.829, 0.0144], ["C", 0.9977, 0.3304, 0.0133], ["Si", 0.1669, 0.6663, 0.0556], ["Si", 0.3328, 0.0002, 0.0553], ["Si", 0.1662, 0.1658, 0.0554], ["Si", 0.3335, 0.4994, 0.056], ["Si", 0.4997, 0.8329, 0.0561], ["Si", 0.4997, 0.3326, 0.0557], ["Si", 0.6671, 0.6664, 0.0557], ["Si", 0.8332, 0.0003, 0.0554], ["Si", 0.6662, 0.1664, 0.0556], ["Si", 0.8339, 0.4998, 0.0558], ["Si", 0.9997, 0.8325, 0.0558], ["Si", 0.9991, 0.3324, 0.0555], ["C", 0.1667, 0.5, 0.0697], ["C", 0.3333, 0.8333, 0.0697], ["C", 0.1667, 1.0, 0.0697], ["C", 0.3333, 0.3333, 0.0697], ["C", 0.5, 0.6667, 0.0697], ["C", 0.5, 0.1667, 0.0697], ["C", 0.6667, 0.5, 0.0697], ["C", 0.8333, 0.8333, 0.0697], ["C", 0.6667, 1.0, 0.0697], ["C", 0.8333, 0.3333, 0.0697], ["C", 0.0, 0.6667, 0.0697], ["C", 0.0, 0.1667, 0.0697], ["Si", 0.1667, 0.5, 0.1118], ["Si", 0.3333, 0.8333, 0.1118], ["Si", 0.1667, 1.0, 0.1118], ["Si", 0.3333, 0.3333, 0.1118], ["Si", 0.5, 0.6667, 0.1118], ["Si", 0.5, 0.1667, 0.1118], ["Si", 0.6667, 0.5, 0.1118], ["Si", 0.8333, 0.8333, 0.1118], ["Si", 0.6667, 1.0, 0.1118], ["Si", 0.8333, 0.3333, 0.1118], ["Si", 0.0, 0.6667, 0.1118], ["Si", 0.0, 0.1667, 0.1118], ["C", 0.1667, 0.6667, 0.1258], ["C", 0.3333, 0.0, 0.1258], ["C", 0.1667, 0.1667, 0.1258], ["C", 0.3333, 0.5, 0.1258], ["C", 0.5, 0.8333, 0.1258], ["C", 0.5, 0.3333, 0.1258], ["C", 0.6667, 0.6667, 0.1258], ["C", 0.8333, 0.0, 0.1258], ["C", 0.6667, 0.1667, 0.1258], ["C", 0.8333, 0.5, 0.1258], ["C", 0.0, 0.8333, 0.1258], ["C", 0.0, 0.3333, 0.1258], ["Si", 0.1667, 0.6667, 0.1677], ["Si", 0.3333, 0.0, 0.1677], ["Si", 0.1667, 0.1667, 0.1677], ["Si", 0.3333, 0.5, 0.1677], ["Si", 0.5, 0.8333, 0.1677], ["Si", 0.5, 0.3333, 0.1677], ["Si", 0.6667, 0.6667, 0.1677], ["Si", 0.8333, 0.0, 0.1677], ["Si", 0.6667, 0.1667, 0.1677], ["Si", 0.8333, 0.5, 0.1677], ["Si", 0.0, 0.8333, 0.1677], ["Si", 0.0, 0.3333, 0.1677], ["C", 1.0, 0.5, 0.1815], ["C", 0.1667, 0.8333, 0.1815], ["C", 0.0, 0.0, 0.1815], ["C", 0.1667, 0.3333, 0.1815], ["C", 0.3333, 0.6667, 0.1815], ["C", 0.3333, 0.1667, 0.1815], ["C", 0.5, 0.5, 0.1815], ["C", 0.6667, 0.8333, 0.1815], ["C", 0.5, 1.0, 0.1815], ["C", 0.6667, 0.3333, 0.1815], ["C", 0.8333, 0.6667, 0.1815], ["C", 0.8333, 0.1667, 0.1815], ["Si", 1.0, 0.5, 0.2235], ["Si", 0.1667, 0.8333, 0.2235], ["Si", 0.0, 0.0, 0.2235], ["Si", 0.1667, 0.3333, 0.2235], ["Si", 0.3333, 0.6667, 0.2235], ["Si", 0.3333, 0.1667, 0.2235], ["Si", 0.5, 0.5, 0.2235], ["Si", 0.6667, 0.8333, 0.2235], ["Si", 0.5, 1.0, 0.2235], ["Si", 0.6667, 0.3333, 0.2235], ["Si", 0.8333, 0.6667, 0.2235], ["Si", 0.8333, 0.1667, 0.2235], ["C", 0.1667, 0.6667, 0.2375], ["C", 0.3333, 0.0, 0.2375], ["C", 0.1667, 0.1667, 0.2375], ["C", 0.3333, 0.5, 0.2375], ["C", 0.5, 0.8333, 0.2375], ["C", 0.5, 0.3333, 0.2375], ["C", 0.6667, 0.6667, 0.2375], ["C", 0.8333, 0.0, 0.2375], ["C", 0.6667, 0.1667, 0.2375], ["C", 0.8333, 0.5, 0.2375], ["C", 0.0, 0.8333, 0.2375], ["C", 0.0, 0.3333, 0.2375], ["H", 0.1667, 0.6667, 0.2613], ["H", 0.3333, 0.0, 0.2613], ["H", 0.1667, 0.1667, 0.2613], ["H", 0.3333, 0.5, 0.2613], ["H", 0.5, 0.8333, 0.2613], ["H", 0.5, 0.3333, 0.2613], ["H", 0.6667, 0.6667, 0.2613], ["H", 0.8333, 0.0, 0.2613], ["H", 0.6667, 0.1667, 0.2613], ["H", 0.8333, 0.5, 0.2613], ["H", 0.0, 0.8333, 0.2613], ["H", 0.0, 0.3333, 0.2613], ["O", 0.4972, 0.0749, 0.8064], ["O", 0.3615, 0.4073, 0.7605], ["O", 0.8285, 0.9955, 0.6891], ["O", 0.3524, 0.6922, 0.6451], ["Ga", 0.0114, 0.1733, 0.6721], ["O", 0.6725, 0.3495, 0.9634], ["O", 0.262, 0.1488, 0.7925], ["O", 0.5858, 0.7448, 0.7464], ["Ga", 0.0198, 0.5095, 0.7682], ["O", 0.668, 0.3218, 0.6449], ["O", 0.7042, 0.0286, 0.9084], ["O", 0.0281, 0.193, 0.7591], ["O", 0.658, 0.8265, 0.9645], ["Mg", 0.134, 0.143, 0.9413], ["Ga", 0.886, 0.1991, 0.8992], ["Ga", 0.3543, 0.0273, 0.7774], ["Ga", 0.0572, 0.3535, 0.8359], ["Ga", 0.5317, 0.0333, 0.7236], ["Ga", 0.8138, 0.8246, 0.7831], ["Ga", 0.6798, 0.3593, 0.7613], ["Ga", 0.6723, 0.5196, 0.702], ["O", 0.2721, 0.0884, 0.8548], ["Ga", 0.5008, 0.1834, 0.6689], ["O", 0.9864, 0.0067, 0.6447], ["Ga", 0.3326, 0.3451, 0.6697], ["O", 0.8359, 0.5076, 0.6923], ["O", 0.9804, 0.5018, 0.6454], ["O", 0.8871, 0.2091, 0.8588], ["Mg", 0.4966, 0.6674, 0.6719], ["O", 0.4164, 0.9073, 0.7554], ["Ga", 0.6663, 0.0059, 0.6676], ["O", 0.9961, 0.9065, 0.7985], ["O", 0.9192, 0.6703, 0.8387], ["Ga", 0.5371, 0.851, 0.7738], ["O", 0.1627, 0.334, 0.9636], ["Ga", 0.3301, 0.8303, 0.6705], ["O", 0.1612, 0.8246, 0.9635], ["O", 0.0985, 0.4336, 0.7968], ["O", 0.4941, 0.9866, 0.9645], ["Ga", 0.1628, 0.5008, 0.7004], ["O", 0.2435, 0.877, 0.8083], ["O", 0.6902, 0.7015, 0.6936], ["Ga", 0.8334, 0.3457, 0.6725], ["O", 0.1514, 0.5041, 0.7417], ["O", 0.3333, 0.1896, 0.962], ["Ga", 0.6223, 0.8637, 0.8855], ["O", 0.0259, 0.1546, 0.8199], ["O", 0.164, 0.3166, 0.6449], ["O", 0.8002, 0.1947, 0.8059], ["O", 0.5179, 0.1856, 0.7476], ["O", 0.7347, 0.8848, 0.8519], ["O", 0.6859, 0.6432, 0.797], ["Ga", 0.0469, 0.7653, 0.8081], ["Ga", 0.1741, 0.0007, 0.7015], ["O", 0.5038, 0.4969, 0.963], ["Ga", 0.2281, 0.3632, 0.8912], ["O", 0.8269, 0.164, 0.645], ["O", 0.7368, 0.3981, 0.8552], ["O", 0.2211, 0.0487, 0.7417], ["Ga", 0.1826, 0.382, 0.7665], ["Ga", 0.166, 0.4946, 0.9457], ["O", 0.1001, 0.9692, 0.9145], ["O", 0.8114, 0.1681, 0.9623], ["O", 0.3559, 0.0103, 0.6924], ["O", 0.004, 0.4961, 0.9622], ["Ga", 0.2035, 0.1773, 0.8296], ["Ga", 0.6399, 0.1041, 0.9406], ["O", 0.0828, 0.5138, 0.8565], ["O", 0.6606, 0.4529, 0.9118], ["Ga", 0.0829, 0.0505, 0.7681], ["O", 0.8505, 0.6857, 0.6449], ["Ga", 0.6636, 0.2307, 0.8246], ["O", 0.5811, 0.6948, 0.9087], ["Ga", 0.841, 0.1734, 0.7661], ["Ga", 0.2027, 0.9611, 0.8859], ["O", 0.6996, 0.0309, 0.7416], ["Ga", 0.8376, 0.4946, 0.937], ["Ga", 0.0049, 0.6709, 0.6714], ["O", 0.3394, 0.6488, 0.9634], ["O", 0.4615, 0.7543, 0.8614], ["Ga", 0.7419, 0.8839, 0.7239], ["O", 0.6313, 0.4873, 0.743], ["O", 0.3926, 0.3661, 0.9059], ["O", 0.329, 0.4944, 0.6926], ["O", 0.8935, 0.9022, 0.7468], ["O", 0.4914, 0.3371, 0.6931], ["O", 0.8277, 0.3339, 0.9096], ["O", 0.5024, 0.0055, 0.6438], ["Ga", 0.012, 0.809, 0.9409], ["O", 0.997, 0.9749, 0.964], ["O", 0.1675, 0.6746, 0.6911], ["Ga", 0.6488, 0.2727, 0.8876], ["O", 0.6629, 0.3788, 0.8012], ["O", 0.8468, 0.658, 0.9628], ["O", 0.238, 0.5292, 0.9082], ["O", 0.8448, 0.3471, 0.7543], ["O", 0.2325, 0.3503, 0.8504], ["O", 0.5264, 0.1695, 0.9189], ["Ga", 0.5632, 0.5275, 0.8909], ["Ga", 0.7291, 0.5383, 0.8275], ["O", 0.4602, 0.6793, 0.7978], ["O", 0.5679, 0.1202, 0.8593], ["Mg", 0.2602, 0.6627, 0.8739], ["O", 0.511, 0.8716, 0.6927], ["O", 0.6679, 0.8412, 0.6446], ["O", 0.3508, 0.1848, 0.645], ["O", 0.4873, 0.5005, 0.6454], ["O", 0.0619, 0.2201, 0.909], ["O", 0.5925, 0.5669, 0.8511], ["Mg", 0.9353, 0.5522, 0.8719], ["Ga", 0.5661, 0.7155, 0.8326], ["O", 0.9757, 0.6432, 0.7765], ["Ga", 0.3794, 0.9894, 0.8401], ["Ga", 0.5174, 0.6665, 0.9473], ["Ga", 0.8505, 0.8383, 0.6682], ["O", 0.7239, 0.93, 0.795], ["O", 0.9895, 0.3268, 0.6897], ["Mg", 0.3952, 0.2723, 0.735], ["Ga", 0.8292, 0.0578, 0.8296], ["Ga", 0.5319, 0.5757, 0.7682], ["O", 0.1738, 0.1747, 0.692], ["Ga", 0.4984, 0.3159, 0.9389], ["O", 0.1729, 0.8253, 0.6451], ["O", 0.6551, 0.1668, 0.6902], ["O", 0.0067, 0.8362, 0.6905], ["O", 0.9649, 0.6511, 0.9125], ["O", 0.2758, 0.8555, 0.8719]]}, "definitions": "The barrier for holes is the channel's valence edge less the insulator's, and that for electrons is the insulator's conduction edge less the channel's. By our own rule, the glass's valence edge passes over one filled level for every 20 anions, which in oxides usually puts it 0.2 to 0.7 eV under the highest, and with nitrogen can put it further. Its conduction edge passes over up to as many empty levels that are spread over fewer than ten atoms.", "run_times": ["r²SCAN and HSE06 on the channel's crystal (8 atoms): 8 s on 16 vCPUs (Intel Xeon).", "melt, quench and vibrations of the glass with PET-MAD, 6 runs (125 atoms): 1,055 to 1,255 s each on 4 vCPUs (Intel Xeon).", "r²SCAN relaxation of the glass in the DFT code, 6 runs (125 atoms): 165 to 654 s each on 16 vCPUs (AMD EPYC, Intel Xeon).", "levels of the glass in the DFT code, once with HSE06 and twice with dielectric-dependent PBE0, 6 runs (125 atoms): 412 to 789 s each on 16 vCPUs (AMD EPYC, Intel Xeon).", "melt and quench of the insulator on the channel with PET-MAD, 10 runs (295 atoms): 1,247 to 1,895 s each on 16 vCPUs (AMD EPYC, Intel Xeon).", "r²SCAN relaxation of the stack in the DFT code, 10 runs (391 atoms): 173 to 507 s each on 16 vCPUs (AMD EPYC, Intel Xeon)."]}